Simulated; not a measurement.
{"formula": "GaAl3P4", "space_group": "P-43m", "property": "a calculation that gave no result", "of": {"calculation": "a search for hops in a learned potential", "settings": {"ion": "P", "by": "interstitial"}}, "method": {"name": "a search for hops in a learned potential, for the crystal as relaxed in r²SCAN", "program": "UPET 0.3.1, and the DFT code"}, "notes": ["The remaining notes are on the crystal's structure and ground state.", "The gap in r²SCAN is typically 20 to 30% too narrow, by our tests."], "structure": {"cell": {"a": 5.474}, "sites": [["Ga", "1a", 0, 0, 0], ["Al", "3c", 0, 0.5, 0.5], ["P", "4e", 0.2502, 0.2502, 0.2502]], "relaxed_in": "r²SCAN", "starting_structure": "an ordered model of a disordered alloy, made by putting other elements into a structure from the Materials Project or the Crystallography Open Database and relaxing it with the learned potential PET-OMat"}, "ground_state": {"method": "r²SCAN", "program": "dft", "energy_above_hull_meV_per_atom": 3, "magnetic_order": "none"}, "notes_on_the_results": {"notes": ["No barrier is given for interstitial P, since the learned potential PET-MAD lets the extra P bond to another, as a neutral atom would and an ion wouldn't, so it may have missed the ion's own hops. So DFT had no sound path to calculate. The search ran in the learned potential PET-MAD, in a supercell of 64 atoms that repeats every 10.9 Å, with the crystal's lattice held. The interstitial and its saddles were then relaxed again in a cell of 256 atoms (19.0 Å), whose energies are given. The potential has no notion of charge. The interstitial can rest in several forms. Form A is at (0.11, 0.11, 0.79), with 1 Ga at 2.21 Å and 3 Al at 2.87 to 3.19 Å. Form B, which is 0.14 eV higher, is a pair of P atoms 2.12 Å apart that share one P site. Form C, which is 0.35 eV higher, is at (0.12, 0.29, 0.60), with 1 Al at 2.21 Å, 1 more Al at 2.77 Å and 1 Ga at 2.99 Å. Form D, which is 0.36 eV higher, is at (0.21, 0.40, 0.60), with 1 Al at 2.21 Å and 2 P at 2.22 Å. Energies are counted from the interstitial's lowest form. The interstitial's lowest hops are one from form A to form B, in which 2 atoms move together, by 1.34 and 1.14 Å, with its saddle at 0.51 eV; one from form A to form B, in which 2 atoms move together, by 1.72 and 1.14 Å, at 0.51 eV; one from form B to form B, of 1.52 Å along ⟨110⟩, at 0.52 eV; one from form A to form A, of 0.78 Å along ⟨110⟩, at 0.52 eV; one from form B to form D, in which 2 atoms move together, by 1.28 and 1.10 Å, at 0.59 eV. Of 32 candidate hops, 12 were followed to a saddle, and 6 of those proved to be several hops in a row. As the potential relaxes them, without DFT, the hops that it followed to a saddle cross the crystal in all three directions at 0.59 eV. That figure doesn't count as a value. Every barrier, place, length and energy here, but the perfect crystal's, comes from structures that the learned potential relaxed and DFT didn't. In the supercell the potential has 0.50 eV for the saddle that limits its own easiest path, and on the same structures, with no atom moved, a second potential, PET-OMat, has 0.37 eV."]}, "run_times": {"this_calculation": ["The learned potential PET-MAD, relaxations and nudged elastic bands for an interstitial's hops (65 atoms, at least 12 paths, minima and saddles relaxed again with 257 atoms): 45 min on 16 vCPUs (AMD EPYC)."]}}